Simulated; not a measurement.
{"formula": "Pd6Sb2Se", "space_group": "P-62m", "property": "Bader charges", "method": {"name": "r²SCAN, with Bader's analysis of the density", "program": "our DFT code", "known_error": "In our tests on over 100 crystals, our DFT code's and VASP's mean charges of an element differed by 0.01 e in the median, and by about 0.3 e at most, in perchlorates, where our DFT code's match a calculation with all the electrons."}, "notes": ["Sites are numbered by element in the order of the structure's list, and are given only where an element's atoms differ by 0.05 e or more.", "A Bader charge is not an oxidation state: in a salt it's usually smaller, and in an alloy it also counts how the atoms share the space.", "Our own script averages the atoms' charges, and gives any maximum of the density on a bond between two like atoms of a non-metal or metalloid to those atoms.", "Electrons between the atoms, as in an electride, count as an atom's unless the density has a maximum there.", "The values leave out spin–orbit coupling."], "structure": {"cell": {"a": 7.348, "c": 3.272}, "sites": [["Pd", "3f", 0.2856, 0, 0], ["Pd", "3g", 0.6201, 0, 0.5], ["Sb", "2c", "1/3", "2/3", 0], ["Se", "1b", 0, 0, 0.5]], "relaxed_in": "r²SCAN", "starting_structure": "a calculated one from the Alexandria database"}, "values": {"mean_charges_e": {"Pd": -0.13, "Sb": 0.52, "Se": -0.24}, "charges_of_unlike_sites_e": {"Pd1": -0.11, "Pd2": -0.16}, "mean_basin_volumes_Å3": {"Pd": 16.7, "Sb": 17.8, "Se": 17.1}}, "ground_state": {"method": "r²SCAN", "program": "our DFT code", "energy_above_hull_meV_per_atom": 116, "magnetic_order": "none"}, "run_times": {"this_property": ["Our DFT code, r²SCAN single point with Bader charges (9 atoms, 735 k-points): 53 s on 4 vCPUs (Intel Xeon)."]}}